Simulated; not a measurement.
{"formula": "Ca2CoReO6", "space_group": "P2_1/c", "property": "orbital make-up of the electronic states", "method": {"name": "r²SCAN+U (U = 2.3 eV on Co), with Löwdin's projections of the states", "program": "our DFT code", "known_error": "In our tests on eleven compounds of Cr to Ni, VASP's U, which acts on other orbitals than our DFT code's, gave the d states 1 to 9 points more of the valence edge, in one made the lowest empty state another band's, and moved the d states' centre up by up to 0.4 eV and the anion's p down by up to 0.6 in the five where those were compared, while another choice of orbitals often changes a share by 10 to 60% of itself."}, "notes": ["Our DFT code projects the states on free atoms' orbitals, made orthogonal by Löwdin's method, and our own script averages over energy, so counts and shares are approximate.", "A shell's centre is the mean energy of the middle 80% of its filled states, over all its element's atoms, and its marks are the means around their 10% and 90% points. Its count includes its share of the bonds, so a formally empty shell has one too.", "What a shell has below the lowest energy that is counted, as in the 2s bands of N, O and F, is left out, so its count can be short.", "Energies are from the valence-band top, and states are counted down to −12 eV. A shell may have gaps between its marks, so its centre is a mean and needn't be a level. Weight in a distant band can pull a mark far out, and the centre too.", "The U lowers the filled states of the shell that it acts on and raises the empty ones, so these figures depend on its size.", "The shares of the highest filled and the lowest empty state are means over any states that are degenerate with them. Those within 0.3 eV can differ, since a flatter band nearby can outweigh that state.", "The rest of the states lies in shells that aren't named, such as most elements' outer s, or in no orbital, as between the atoms. Most metals' empty p shells aren't projected on, so their neighbours' counts and shares take in part of that weight.", "The empty d shell of Ca is projected on for the shares, and not for the counts.", "The d shell of Ca is wide enough to take in part of the neighbours' states, so its weight in the filled states can be too high.", "These states are calculated without spin–orbit coupling, which would split Re 5d.", "The remaining notes are on the crystal's structure and ground state.", "The magnetic orders were compared without spin–orbit coupling, which is strong on Re, and can change which is lowest.", "r²SCAN+U can choose the wrong magnetic order, or give one to a crystal that really has none."], "caution": "The crystal's structure or ground state is in some doubt; see the notes after the results.", "structure": {"cell": {"a": 5.348, "b": 5.614, "c": 9.379, "beta": 124.89}, "sites": [["Ca", "4e", 0.2372, 0.0585, 0.7494], ["Co", "2a", 0, 0, 0], ["Re", "2d", 0.5, 0, 0.5], ["O", "4e", 0.1729, 0.1859, 0.4581], ["O", "4e", 0.2601, 0.7125, 0.4469], ["O", "4e", 0.3497, 0.0337, 0.2577]], "relaxed_in": "r²SCAN+U (U = 2.3 eV on Co)", "starting_structure": "a calculated one from the Open Quantum Materials Database"}, "values": {"filled_shells": {"Co 3d": {"electrons_per_atom": 7.2, "centre_eV": -4.1, "lower_mark_eV": -6.9, "upper_mark_eV": -1.8}, "Re 5d": {"electrons_per_atom": 4.1, "centre_eV": -6.37, "lower_mark_eV": -7.9, "upper_mark_eV": -1.2}, "O 2p": {"electrons_per_atom": 5.1, "centre_eV": -4.71, "lower_mark_eV": -7.4, "upper_mark_eV": -2.7}}, "shares_within_0.3_eV_of_the_valence_band_top_percent": {"Re 5d": 51, "O 2p": 36, "Co 3d": 5, "Ca 3d": 3, "the rest": 4}, "shares_within_0.3_eV_of_the_conduction_band_bottom_percent": {"Re 5d": 54, "O 2p": 32, "Co 3d": 6, "Ca 3d": 3, "the rest": 4}, "shares_of_the_highest_filled_state_percent": {"Re 5d": 52, "O 2p": 40, "Ca 3d": 2, "Co 3d": 2, "the rest": 5}, "shares_of_the_lowest_empty_state_percent": {"Re 5d": 51, "O 2p": 24, "Co 3d": 16, "Ca 3d": 5, "the rest": 4}, "other_spins_edge_below_the_valence_band_top_eV": 1.66, "other_spins_edge_above_the_conduction_band_bottom_eV": 0.46, "top_and_bottom_have_opposite_spins": false}, "ground_state": {"method": "r²SCAN+U", "program": "our DFT code", "energy_above_hull_meV_per_atom": 0, "magnetic_order": "ferrimagnetic"}, "notes_on_the_results": {"notes": ["The remaining notes are on the crystal's structure and ground state.", "The lowest calculated mixture of competing phases rests on the fitted energy of Co, with which that metal's compounds are usually off by 0.1 eV for each of its atoms, and seldom by over 0.3. Alloys and other metal-rich compounds of Co are left out in r²SCAN+U, and one of them might lower the mixture.", "The electrons with a U may settle in several states, and this is the lowest that a search found in this cell.", "The crystal has moments on Re, which has no U, and in our tests on such compounds so narrow a gap in r²SCAN+U was typically a seventh of HSE06's."]}, "run_times": {"this_property": ["Our DFT code, r²SCAN+U single point with density of states, 2 runs (20 atoms, 245 k-points, 880-point k-mesh for the density of states, spin-polarised): 2.2 to 2.5 min each on 16 vCPUs (AMD EPYC).", "Of these, the runs added for the analysis of the shells (methods run: r²SCAN+U) used 40 vCPU-minutes.", "Of these, the runs added for the analysis of the band edges (methods run: r²SCAN+U) used 35 vCPU-minutes.", "A calculation may also rest on runs that weren't added for it."]}}